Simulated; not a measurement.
{"formula": "Sb2Si3O9", "space_group": "P6_3/m", "property": "lattice thermal conductivity", "of": {"temperature_K": 600}, "method": {"name": "the phonons' Boltzmann equation with three-phonon, four-phonon and isotope scattering, and wave-like tunnelling between branches, on forces from r²SCAN+rVV10", "program": "The DFT code, phono3py 4.13 and FourPhonon 1.3, with our own scripts for the force constants", "known_error": "Our test against measurement left out runs that failed such a check."}, "notes": ["The crystal is taken as perfectly ordered, and any mixing of its elements on one kind of site, as in a solid solution, would usually lower the conductivity, and greatly if their masses differ widely.", "An element's sites are numbered in the order in which the structure lists them.", "Wavevectors q are in the reciprocal axes of the conventional cell.", "The values leave out spin–orbit coupling.", "The remaining notes are on the crystal's structure and ground state.", "The gap in r²SCAN+rVV10 is typically 20 to 30% too narrow, by our tests."], "caution": "Some of these results are doubtful; see the notes after them.", "structure": {"cell": {"a": 6.879, "c": 9.147}, "sites": [["Sb", "4f", "1/3", "2/3", 0.0188], ["Si", "6h", 0.2799, 0.0753, 0.25], ["O", "6h", 0.0656, 0.8189, 0.25], ["O", "12i", 0.0995, 0.678, 0.6038]], "relaxed_in": "r²SCAN+rVV10", "starting_structure": "a calculated one from the Materials Project"}, "values": {"conductivity_W_per_m_K": null}, "ground_state": {"method": "r²SCAN+rVV10", "program": "dft", "energy_above_hull_meV_per_atom": 0, "magnetic_order": "none"}, "notes_on_the_results": {"notes": ["The conductivity isn't settled, since much of the heat would pass by tunnelling between modes, which this method overestimates in a crystal of weakly bound layers, chains or molecules.", "The solution itself came to 1.48 W/(m K), as a mean over directions. That and the figures below may be far off, and count as no values. The force constants were fitted to the forces in 50 randomly displaced supercells, with Born charges found by perturbation theory with r²SCAN.", "By direction, the solution came to 1.63 W/(m K) in the plane of a and b, and 1.18 along c. The lowest isn't settled, since much of it is tunnelling between modes, which this method overestimates across weakly bound layers or chains.", "The heat capacity is 2.70 MJ/(m³ K). In displacements as large as classical thermal motion's, the cubic forces are 19% of the harmonic ones. The strongest bonds set that figure, which says little of a loosely held atom. Over all the modes, most of which carry little heat, the phonons' widths are on average 6.9% of their frequencies, and would be 3.7% without four-phonon scattering. Four-phonon collisions make 23% of the scattering of those that carry the heat.", "Half of the heat is carried by phonons below 50 cm⁻¹, and nine tenths below 313, in a spectrum that reaches 1122 and whose widest gap runs from 778 to 933. Half is carried by free paths of over 16 nm, in modes that hold 0.32% of the heat capacity. Half is carried by phonons that are faster than 2.8 km/s, and half by those that live longer than 5.1 ps. These medians follow whichever modes still carry the heat, so more scattering can raise them.", "By frequency, in steps of 50 cm⁻¹ from zero, the shares of the heat are 49, 26, 9, 2, 1, 2, 1, 1, 2 and 1%, with 5% above 500. By branch, counted from the lowest at each wavevector, the first 6 carry 11, 22, 32, 2, 3 and 2%, and the other 78 together 29%.", "These are the 8 modes with the largest shares of the heat on this mesh of 245 wavevectors, each with its number of equivalent wavevectors, its frequency, speed and lifetime, and their joint share: branch 3 at q = (1/7, 0, 0), ×6, 44 cm⁻¹, 5.4 km/s, 8.6 ps, 12.9%; branch 3 at q = (1/7, 0, 1/5), ×12, 51 cm⁻¹, 4.3 km/s, 5.3 ps, 8.8%; branch 2 at q = (1/7, 0, 1/5), ×12, 37 cm⁻¹, 3.2 km/s, 7.9 ps, 7.3%; branch 2 at q = (1/7, 0, 0), ×6, 31 cm⁻¹, 3.7 km/s, 10 ps, 7.3%; branch 3 at q = (0, 0, 1/5), ×2, 30 cm⁻¹, 3.9 km/s, 26 ps, 7.0%; branch 1 at q = (1/7, 0, 2/5), ×12, 45 cm⁻¹, 2.3 km/s, 7.1 ps, 2.6%; branch 1 at q = (1/7, 0, 1/5), ×12, 30 cm⁻¹, 2.6 km/s, 3.8 ps, 2.2%; branch 2 at q = (1/7, 0, 2/5), ×12, 49 cm⁻¹, 2.5 km/s, 5.1 ps, 2.2%. The modes nearest Γ also stand for the longer waves that the mesh misses, so their shares, and those of the lowest frequencies, depend on the mesh. The four-phonon rates are sampled at random, so the lifetime and share of a mode that is scattered mostly that way can be far off.", "It would be 40% higher without four-phonon scattering, 1% higher with one isotope of each element, and the same by relaxation times. Tunnelling between modes gives 36% of it, or 0.54 W/(m K), which is left out of the shares of the heat above. Our own correction for the longest sound waves, which phono3py's mesh samples poorly, gives 12% of the conductivity. In grains of 100 nm, whose walls scatter every phonon, it is 1.30 W/(m K), or 88% as much. That includes 0.54 W/(m K) of tunnelling, which was calculated again with the walls' scattering added to the modes' widths. Of the heat in those grains, tunnelling aside, half is carried below 53 cm⁻¹ and nine tenths below 369, and the lowest three branches carry 57%. Tunnelling isn't calculated again for the mean values without four-phonon scattering and with one isotope of each element, but is held at 0.54 W/(m K).", "By the fitted force constants, the lowest optical mode at Γ is 81 cm⁻¹, with 57% of its kinetic energy on Sb and 36% on O (34% on O2); and the lowest mode of the waves that double the cell, at A, is 50 cm⁻¹, moving the atoms mostly perpendicular to c, with 55% of its kinetic energy on Sb, 29% on O (21% on O2) and 15% on Si. A mode can be low because its atoms are heavy, so these shares needn't show which atom is held most loosely.", "At 600 K its phonons are strongly damped. Heat then also shifts their frequencies, which is left out, and can change the value by a third or more.", "A separate calculation of its harmonic spectrum, by frozen waves, found no imaginary mode at its own wavevectors."]}, "run_times": {"this_property": ["Drawing of randomly displaced supercells: 3 s on 4 vCPUs (AMD EPYC).", "r²SCAN+rVV10 single point, 54 runs: from 8 s (84 atoms, 2 k-points) to 26 s (140 atoms, 6 k-points) on 16 vCPUs (AMD EPYC), summing to 13 min.", "r²SCAN DFPT permittivity and Born charges with their ground state (28 atoms, 48 k-points, further k-points of its own for the field's response): 4 s on one H100 GPU.", "phono3py and FourPhonon, phonon Boltzmann transport with three-phonon scattering and randomly sampled four-phonon processes, after a fit of force constants to given forces (28 atoms, 245 three-phonon q-points): 4.2 min on 16 vCPUs (Intel Xeon).", "Together these used 4.7 vCPU-hours and 4 s of an H100."]}}